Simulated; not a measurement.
{"formula": "In2CrSbO8", "space_group": "Cmmm", "property": "magnetic ordering temperature, exchange couplings and magnons", "method": {"name": "r²SCAN+U (U = 1 eV on Cr) fit to collinear orders' energies, with a classical Monte Carlo", "program": "The DFT code and UppASD 6.0.2", "known_error": "On oxides and fluorides with a U it was mostly too low, and came within a quarter of the measured ordering temperature for 7 of 9 in our first test but only 1 of 11 in a second, where it gave 0.1 to 2 times the measured one, and it was far too high for a ferromagnetic iodide."}, "notes": ["These values belong to the calculated collinear order, which may well not be the real one, and another order would have others.", "The couplings are from the energies of collinear orders, with the relaxed crystal held. 10 runs were made, in cells of up to 24 atoms. The k-meshes have 72 points.", "They are fitted to E = −Σ J e·e over pairs of unit vectors, so a positive J favours parallel spins. There are 5 couplings, out to 9.1 Å, which take in those of longer bonds. The fit has no separate term for one bond within that reach. They have as many terms as there are energies, so nothing tests the fit.", "The magnons are from linear spin-wave theory without anisotropy.", "The Curie–Weiss temperature is much rougher than an ordering temperature, and can have the wrong sign where couplings compete.", "A coupling's neighbours are the number of such pairs that an atom of its first site has, on average.", "With the same couplings, quantum spins S would have mean-field and Curie–Weiss temperatures (S + 1)/S times as large as these classical ones.", "With a U the couplings and magnons may still be too strong. Classical spins order too low, which can hide that in the temperature.", "The values leave out spin–orbit coupling.", "The remaining notes are on the crystal's structure and ground state.", "r²SCAN+U can choose the wrong magnetic order, or give one to a crystal that really has none."], "caution": "The crystal's structure or ground state is in some doubt; see the notes after the results.", "structure": {"cell": {"a": 6.588, "b": 6.792, "c": 6.256}, "sites": [["In", "4k", 0, 0, 0.2456], ["Cr", "2b", 0.5, 0, 0], ["Sb", "2c", 0.5, 0, 0.5], ["O", "4g", 0.229, 0, 0], ["O", "4h", 0.2069, 0, 0.5], ["O", "8n", 0, 0.3187, 0.2413]], "relaxed_in": "r²SCAN+U (U = 1 eV on Cr)", "starting_structure": "a calculated one from the Alexandria database"}, "values": {"neel_temperature_K": 8.5, "mean_field_temperature_K": 11, "curie_weiss_temperature_K": 4.6, "model_keeps_the_order": true, "magnon_bandwidth_meV": 9.3, "fastest_magnon_speed_km_per_s": 1.7, "slowest_magnon_speed_km_per_s": 1.3, "mean_spins_with_what_they_induce_μB": {"Cr": 1.0}, "chief_couplings": [{"pair": "Cr–Cr", "distance_Å": 4.73, "neighbours": 4, "spins": "parallel", "J_meV": 0.47}, {"pair": "Cr–Cr", "distance_Å": 6.26, "neighbours": 2, "spins": "opposed", "J_meV": -0.36}, {"pair": "Cr–Cr", "distance_Å": 6.59, "neighbours": 2, "spins": "parallel", "J_meV": 0.09}, {"pair": "Cr–Cr", "distance_Å": 7.84, "neighbours": 8, "spins": "opposed", "J_meV": 0.0}, {"pair": "Cr–Cr", "distance_Å": 9.08, "neighbours": 4, "spins": "opposed", "J_meV": -0.03}]}, "ground_state": {"method": "r²SCAN+U", "program": "dft", "energy_above_hull_meV_per_atom": 103, "magnetic_order": "antiferromagnetic", "kind_of_order_is_decided_in_this_method": false}, "notes_on_the_results": {"notes": ["All of one atom's couplings add up to: Cr +2.95 meV. In such a sum each counts as positive where it favours this order. In the model, parallel spins lie 0.88 meV per spin above this order, with the structure held.", "In the model this order is stable against every small turn, so no spiral, canting or other order lies lower.", "The remaining notes are on the crystal's structure and ground state.", "The magnetic order is undecided, since the lowest states are too close to rank with confidence.", "The gap depends on the order: in r²SCAN+U and on the same k-points, another state, with a net moment of 1.0 μB per formula unit, has a gap that is 0.26 eV narrower.", "In our tests on oxides of tetravalent or pentavalent Cr, so narrow a gap in r²SCAN with a U was typically a quarter of HSE06's. So it may be several times too narrow, though the only one that we could set against measurement was too wide."]}, "run_times": {"this_property": ["r²SCAN+U single point, 10 runs (24 atoms, 72 k-points, spin-polarised): 12 to 23 s each on 16 vCPUs (AMD EPYC), summing to 2.6 min.", "UppASD, classical Heisenberg Monte Carlo temperature scan with the model's ground state and spin waves (2 spins and 20 couplings per cell, supercells of some thousands of spins): 29 s on 16 vCPUs (AMD EPYC).", "Together these used 49 vCPU-minutes."]}}